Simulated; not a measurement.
{"material": "amorphous As₃₈Sb₉Se₄₅.₆S₇.₄", "family": "chalcogenide glasses", "design": {"Ge": 0, "As": 38, "Sb": 9, "Si": 0, "Ga": 0, "chalcogens": {"Se": 86, "S": 14}}, "nominal_atomic_percent": {"As": 38, "Sb": 9, "Se": 45.58, "S": 7.42}, "method": "One small cell of this glass, which a learned potential quenched from the melt. r²SCAN-D3 in the DFT code relaxed the atoms without spin, in a cell whose volume the potential had set, and HSE06 was run on the result. A gap lies between a cell's highest filled and lowest empty levels at Γ. The gap without tail states leaves about four orbitals per hundred atoms out of each band. The formation energy is from the elements' crystals, with no correction. The quench is many orders of magnitude faster than any real melt's, and the glass has no hydrogen or pores, so a deposited film may be denser or lighter. This composition may crystallise or unmix when it is really melted. In tests r²SCAN-D3 lowered the potential's resting cells by 20 to 75 meV/atom, so the potential's structures are approximate. No glass with Sb and without Ge was compared with measurements. In such selenides this potential has given Sb four Se at 2.72 Å, where measured Ge–Ga–Sb–Se glasses have three at 2.58 Å, so this network may be its artefact.", "check_against_measurements": "None of these values has been checked against measurements.", "atoms_in_the_cell": {"As": 30, "S": 6, "Sb": 8, "Se": 36}, "shows_crystalline_order": false, "formation_energy_ev_per_atom": -0.055, "r2scan_gap_ev": 0.955, "r2scan_gap_without_tail_states_ev": 1.685, "hse06_gap_ev": 1.371, "hse06_gap_without_tail_states_ev": 2.142, "relaxation": {"converged": true, "steps": 11, "energy_change_ev": -1.054, "largest_force_left_ev_per_angstrom": 0.031}, "structure_from_the_learned_potential": {"cubic_cell_side_angstrom": 13.392, "positions_angstrom": {"As": [[2.172, 2.048, 7.537], [11.164, 4.445, 5.592], [5.467, 10.339, 8.845], [4.298, 8.027, 5.279], [6.074, 11.307, 0.963], [11.617, 0.247, 0.297], [5.615, 11.272, 3.479], [11.573, 6.706, 4.521], [2.226, 11.979, 8.149], [7.164, 1.346, 0.914], [12.535, 11.4, 13.125], [2.607, 9.53, 10.412], [7.374, 2.052, 11.871], [7.957, 0.589, 3.951], [10.885, 8.264, 1.361], [2.094, 13.181, 4.614], [1.122, 7.663, 3.333], [5.58, 6.053, 8.31], [1.609, 3.165, 4.098], [9.514, 3.28, 12.28], [1.066, 7.441, 13.249], [3.864, 3.509, 6.41], [8.357, 12.068, 9.066], [0.625, 1.522, 5.663], [1.021, 4.243, 0.834], [2.36, 5.489, 6.886], [4.871, 7.994, 0.328], [11.233, 5.326, 7.996], [8.114, 5.334, 12.585], [2.923, 2.637, 0.204]], "S": [[11.073, 0.71, 11.514], [1.248, 9.323, 4.854], [1.537, 8.951, 1.476], [3.373, 6.479, 8.648], [12.616, 11.778, 6.346], [7.813, 11.736, 3.833]], "Sb": [[8.141, 4.759, 1.836], [0.717, 2.043, 11.114], [10.283, 8.602, 7.3], [10.35, 12.776, 6.268], [12.662, 10.646, 4.165], [12.222, 12.113, 10.535], [8.603, 2.642, 7.497], [8.373, 9.342, 12.66]], "Se": [[12.926, 3.991, 12.383], [0.901, 4.0, 8.14], [6.354, 7.875, 11.83], [9.183, 6.543, 8.418], [8.843, 4.098, 5.307], [6.474, 11.778, 10.551], [10.952, 1.491, 7.657], [9.547, 7.906, 4.884], [6.102, 3.175, 2.046], [2.534, 11.96, 10.555], [7.281, 0.717, 6.317], [10.344, 11.643, 0.674], [3.254, 1.52, 3.393], [3.254, 6.723, 12.481], [0.599, 12.473, 2.863], [12.571, 7.248, 7.47], [13.247, 2.886, 2.463], [10.398, 0.615, 3.992], [9.821, 2.816, 1.249], [5.896, 6.331, 5.94], [5.134, 0.075, 0.564], [0.469, 8.947, 11.421], [7.545, 10.314, 7.571], [10.444, 7.754, 12.44], [3.25, 6.576, 3.626], [5.319, 3.606, 8.303], [3.063, 3.161, 11.247], [1.758, 9.604, 8.144], [5.977, 8.919, 3.756], [6.156, 4.12, 11.86], [4.097, 10.288, 0.1], [4.52, 11.99, 7.376], [1.52, 0.728, 13.215], [10.08, 10.678, 10.076], [8.505, 8.556, 1.77], [11.259, 6.029, 2.186]]}}, "structure_relaxed_by_dft": {"cubic_cell_side_angstrom": 13.392, "positions_angstrom": {"As": [[2.352, 2.062, 7.404], [11.093, 4.301, 5.736], [5.53, 10.433, 8.793], [4.148, 8.278, 5.304], [5.943, 11.223, 0.886], [11.737, 0.294, 0.199], [5.493, 11.529, 3.346], [11.612, 6.467, 4.61], [2.331, 11.974, 8.139], [7.124, 1.243, 0.689], [12.552, 11.379, 13.145], [2.677, 9.39, 10.344], [7.522, 2.164, 11.767], [7.993, 0.849, 4.109], [10.645, 8.313, 1.664], [2.008, 12.942, 4.609], [0.994, 7.552, 3.203], [5.459, 6.191, 8.352], [1.907, 2.958, 3.942], [9.657, 3.289, 12.431], [0.865, 7.456, 13.141], [3.951, 3.679, 6.259], [8.558, 11.929, 8.984], [0.767, 1.483, 5.571], [1.224, 4.313, 0.836], [2.278, 5.488, 6.837], [4.829, 7.969, 0.363], [11.133, 5.159, 8.147], [8.307, 5.393, 12.745], [2.967, 2.57, 0.109]], "S": [[11.233, 0.707, 11.385], [0.934, 9.199, 4.746], [1.089, 8.967, 1.411], [3.26, 6.504, 8.609], [12.6, 11.655, 6.288], [7.704, 12.037, 3.584]], "Sb": [[8.032, 4.666, 1.999], [0.776, 2.274, 10.954], [10.464, 8.539, 7.534], [10.334, 12.693, 6.4], [12.44, 10.67, 4.015], [12.221, 12.001, 10.518], [8.575, 2.52, 7.67], [8.288, 9.412, 12.803]], "Se": [[13.118, 4.221, 12.392], [0.887, 3.888, 8.066], [6.292, 7.911, 11.82], [9.167, 6.516, 8.54], [8.744, 3.982, 5.483], [6.527, 11.979, 10.337], [10.964, 1.377, 7.809], [9.867, 8.052, 5.019], [5.985, 3.022, 1.791], [2.942, 11.839, 10.487], [7.328, 0.593, 6.485], [10.378, 11.736, 0.67], [3.385, 1.078, 3.362], [3.142, 6.719, 12.571], [0.433, 12.505, 2.836], [12.605, 7.033, 7.846], [0.051, 2.928, 2.45], [10.375, 0.468, 4.078], [9.818, 2.824, 1.42], [5.791, 6.622, 5.958], [5.139, 13.346, 0.13], [0.491, 8.925, 11.252], [7.634, 10.206, 7.541], [10.584, 7.96, 12.679], [3.286, 6.814, 3.569], [5.376, 3.78, 8.197], [3.181, 3.213, 11.21], [1.663, 9.66, 8.167], [6.016, 9.305, 4.127], [6.411, 4.308, 11.727], [3.878, 10.214, 0.253], [4.516, 11.831, 7.104], [1.4, 0.818, 13.035], [10.053, 10.577, 10.318], [8.233, 8.53, 1.876], [11.012, 5.994, 2.284]]}}, "run_times": ["a learned potential's quench at 0.5 K/ps in LAMMPS, 4 melts to a run, 4 runs (399 to 401 atoms): 4,556 to 6,915 s each on 4 vCPUs (AMD EPYC, Intel Xeon).", "a learned potential's quench of 6 small cells in LAMMPS (81 atoms): 207 s on 4 vCPUs (AMD EPYC).", "r²SCAN-D3 relaxation, 6 runs (80 to 81 atoms): 116 to 1,014 s each on 16 vCPUs (AMD EPYC, Intel Xeon).", "r²SCAN-D3 single point, 6 runs (80 to 81 atoms): 10 to 24 s each on 16 vCPUs (AMD EPYC, Intel Xeon).", "HSE06 single point, 6 runs (80 to 81 atoms): 29 to 90 s each on 16 vCPUs (AMD EPYC, Intel Xeon)."]}